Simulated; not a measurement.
{"formula": "ScFe2CoC", "space_group": "P4/mmm", "property": "relaxed structure and formation energy", "method": {"name": "r²SCAN", "program": "dft", "known_error": "On magnetic metals in our tests, it missed measured formation enthalpies by 0.08 eV per atom and volumes by 2% on average. Its competing phases and elements may have used any of our builds. Put on one zero, their energies agreed within 0.13 meV per atom in nine of ten, but about one magnetic run in fifty ended in another state."}, "notes": ["A learned potential took the relaxation's first steps, and DFT finished it. No distortion of lower symmetry was looked for, except any that an order of spins or orbitals brings, so the crystal may be unstable against one.", "The hull is built from a list of measured and predicted phases of these elements, in the same method. Most of those were relaxed by a learned potential and then loosely by DFT, which in a few left the potential's cell as it was.", "In our tests the cohesive energies of 22 transition metals missed by 0.4 eV per atom on average, and a compound carries its elements' errors in proportion.", "The states at the Fermi level are averaged over about 0.1 eV.", "Our list of phases has no other structure of this formula, so none was compared.", "r²SCAN puts the magnetic metals Cr, Fe and Co too low in energy beside many of their compounds, so one that has been made can seem unstable, most of all where that element is among its competing phases. In our tests, the formation energies of CoSb, Co₂P, Zr₂Co, HfCo₂, FeGe, FeSi and Cr₃Si lay about 0.1 to 0.2 eV per atom above measured ones, but those of Pt's alloys with Cr or Fe (CrPt₃, FePt, FePt₃ and Fe₃Pt) lay about as far below.", "A non-collinear magnetic order, of which none was calculated, may be lower.", "r²SCAN can give a metal moments that are too large, or that the real one lacks, and can choose the wrong order."], "caution": "Some of these results are doubtful; see the notes after them.", "values": {"formation_energy_eV_per_atom": -0.056, "energy_above_hull_meV_per_atom": 285, "cohesive_energy_eV_per_atom": 5.2, "band_gap_eV": 0.0, "states_at_fermi_level_per_eV_per_atom": 0.5, "unenhanced_sommerfeld_coefficient_mJ_per_K2_per_mol_of_atoms": 1.19, "density_g_per_cm3": 6.42, "volume_Å3_per_atom": 11.77, "magnetic_order": "ferrimagnetic", "kind_of_order_is_decided_in_this_method": false, "net_moment_μB_per_formula_unit": 1.51, "dimensions_of_bonding": 3, "is_polar": false, "nearest_neighbours_Å": {"Co–C": 1.93, "Fe–C": 1.95, "Sc–Fe": 2.75}, "neighbours": {"Sc": "8 Fe at 2.75 Å and 4 Co at 2.76 Å [cuboctahedron]", "Fe": "2 C at 1.95 Å (180° apart), 4 Sc at 2.75 Å, 4 Co at 2.75 Å and 4 Fe at 2.76 Å", "Co": "2 C at 1.93 Å (180° apart), 8 Fe at 2.75 Å and 4 Sc at 2.76 Å", "C": "2 Co at 1.93 Å and 4 Fe at 1.95 Å [CCo₂Fe₄ octahedron]"}, "shortest_distances_of_other_pairs_Å": {"Sc–Sc": 3.87, "Co–Co": 3.87}, "lowest_mixture_of_other_formulas": [{"formula": "Fe5Co3", "space_group": "Im-3m", "share_of_atoms": 0.411, "formation_energy_eV_per_atom": -0.182, "structure_is_from": "the Materials Project"}, {"formula": "Sc3FeC4", "space_group": "Immm", "share_of_atoms": 0.229, "formation_energy_eV_per_atom": -0.499, "structure_is_from": "the Materials Project"}, {"formula": "Sc4C3", "space_group": "I-43d", "share_of_atoms": 0.2, "formation_energy_eV_per_atom": -0.641, "structure_is_from": "the Materials Project"}, {"formula": "Fe5Co2", "space_group": "R-3m", "share_of_atoms": 0.16, "formation_energy_eV_per_atom": -0.146, "structure_is_from": "Alexandria"}], "energy_above_that_mixture_meV_per_atom": 285}, "structure": {"cell": {"a": 3.901, "c": 3.866}, "sites": [["Sc", "1a", 0, 0, 0], ["Fe", "2e", 0, 0.5, 0.5], ["Co", "1c", 0.5, 0.5, 0], ["C", "1d", 0.5, 0.5, 0.5]], "relaxed_in": "r²SCAN", "before_relaxation": {"source": "a calculated one from the Alexandria database", "space_group": "P4/mmm", "cell": {"a": 3.827, "c": 3.839}, "sites": [["Sc", "1a", 0, 0, 0], ["Fe", "2e", 0, 0.5, 0.5], ["Co", "1c", 0.5, 0.5, 0], ["C", "1d", 0.5, 0.5, 0.5]]}}, "notes_on_the_results": {"notes": ["The formation energy is relative to hcp Sc (ferromagnetic in r²SCAN, unlike the real metal; the moments lower that metal by about 40 meV per Sc atom), ferromagnetic bcc Fe, ferromagnetic fcc Co (lower in r²SCAN than its usual form) and graphite.", "The magnetic order is undecided, since the lowest states are too close to rank with confidence.", "In its magnetic order, a distortion strains the crystal by up to 0.5%, which is averaged out in the structure that is given."]}, "run_times": {"relaxation_and_ground_state": ["The learned potential PET-OMat, first guess at the structure, which DFT may not use (5 atoms): 7 s on 4 vCPUs (Intel Xeon).", "r²SCAN single point, 2 runs (5 atoms, spin-polarised): 24 s (432 k-points, light settings) and 99 s (150 k-points) on 4 vCPUs (Intel Xeon).", "r²SCAN relaxation (5 atoms, 686 k-points, spin-polarised, 8 steps): 37 s on 4 vCPUs (Intel Xeon).", "r²SCAN relaxation, 2 runs (spin-polarised): 16 s (5 atoms, 640 k-points, 7 steps) and 27 s (10 atoms, 7×7×7 k-mesh, 8 steps) on 16 vCPUs (Intel Xeon).", "r²SCAN single point, 16 runs: from 7 s (5 atoms, 588 k-points, light settings) to 50 s (10 atoms, 300 k-points, spin-polarised, light settings) on 4 vCPUs (Intel Xeon), summing to 6.1 min.", "r²SCAN single point, 2 runs (10 atoms, spin-polarised): 8 s (300 k-points, light settings) and 17 s (9×9×9 k-mesh) on 16 vCPUs.", "r²SCAN single point with band energies (5 atoms, 1,458 k-points, bands at 559 k-points, spin-polarised): 10 s on 16 vCPUs (AMD EPYC).", "Together these used 56 vCPU-minutes."]}}